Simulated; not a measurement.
{"formula": "FeSi", "space_group": "P2_13", "property": "the elastic constants, and the bulk, shear and Young's moduli", "method": {"name": "small strains, starting from the crystal as relaxed in r²SCAN+D3", "program": "our DFT code", "run_in": "r²SCAN+D3", "as_run": ["Our DFT code strained the relaxed crystal, in r²SCAN+D3."], "in_general": "The cell is strained slightly along each independent direction, its atoms are relaxed, and the elastic constants are read from the stresses, in the ground state's own method and magnetic order. The moduli are Hill's means for a dense polycrystal at 0 K. They say how a perfect crystal gives at first, and nothing of when it yields or breaks. Our DFT code, VASP or ABINIT gives the forces and stresses, and our own scripts fit the constants to them. Outside our DFT code they also relax the atoms, and they correct VASP's stress for its cutoff."}, "notes": ["Our DFT code strained the relaxed crystal, in r²SCAN+D3."], "values": {"bulk_modulus_in_GPa": 254, "shear_modulus_in_GPa": 175, "Young's_modulus_in_GPa": 428}, "structure": {"cell": {"a": 4.383}, "sites": [["Fe", "4a", 0.1128, 0.1128, 0.1128], ["Si", "4a", 0.4086, 0.4086, 0.4086]], "relaxed_in": "r²SCAN+D3", "starting_structure": "a calculated one from the Materials Project"}, "notes_on_the_results": {"notes": ["Elastic constants in GPa (atoms relaxed under strains of about 1%): C₁₁ = 468, C₁₂ = 147, C₄₄ = 186.", "A polycrystal, by Hill's mean: bulk modulus 254 GPa, shear modulus 175 GPa, Young's modulus 428 GPa, Poisson's ratio 0.22."]}, "run_times": {"this_calculation": ["Our DFT code, r²SCAN+D3 relaxation in a fixed cell for the elastic constants, 2 runs (8 atoms, 16×16×16 k-mesh): 4.3 min (4 steps) and 7.5 min (5 steps) on 16 vCPUs (Intel Xeon)."]}}